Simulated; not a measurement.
{"series": "Ions by the loss of X from Zn(OMe)X, in the gas", "what_changes": "the ligand X", "about": "These values are gathered from the members' own records, and the series may have further members that aren't given here. A pair of members is compared in the methods that have both. The methods disagree on it if two put it in opposite orders, each by more than any stated margin, and it's otherwise too close to tell if one is within that margin. Signs are counted likewise. A percentage is null where the mean size is within the margin. Agreement between methods doesn't show that they're right.", "quantities": [{"quantity": "the threshold at 0 K of dissociative attachment, with the electron on what is lost, in eV", "methods_and_checks": ["A threshold is the least energy that an electron has to bring for the parts at rest, with no barrier or resonance calculated, and a negative one means that the step gives out energy. Single points in PySCF, in a triple-zeta basis with diffuse functions (quadruple zeta for CCSD(T)), on ωB97X-D3(BJ) structures, with a shared spin–orbit shift and, unless the value is vertical, zero-point energy. A member may never have been made. Each ion has the lowest form that any start reached. Other isomers weren't searched for, and may lie lower. Thresholds of attachment aren't checked against measurements."], "members": [{"member": "e⁻ + ZnH(OMe) → Zn(OMe) + H⁻ (X = H)", "ωB97M-V": 2.72, "PBE0-D3(BJ)": 2.71, "r²SCAN-D4": 2.68, "B2GP-PLYP-D3(BJ)": 2.85, "CCSD(T)": 2.75}, {"member": "e⁻ + ZnMe(OMe) → Zn(OMe) + CH3⁻ (X = Me)", "ωB97M-V": 3.2, "PBE0-D3(BJ)": 3.19, "r²SCAN-D4": 3.12, "B2GP-PLYP-D3(BJ)": 3.2, "CCSD(T)": 3.26}, {"member": "e⁻ + ZnEt(OMe) → Zn(OMe) + C2H5⁻ (X = Et)", "ωB97M-V": 3.21, "PBE0-D3(BJ)": 3.21, "r²SCAN-D4": 3.14, "B2GP-PLYP-D3(BJ)": 3.23, "CCSD(T)": 3.31}, {"member": "e⁻ + ZnCl(OMe) → Zn(OMe) + Cl⁻ (X = Cl)", "ωB97M-V": 0.9, "PBE0-D3(BJ)": 0.87, "r²SCAN-D4": 0.84, "B2GP-PLYP-D3(BJ)": 0.89, "CCSD(T)": 1.01}, {"member": "e⁻ + Zn(OMe)2 → Zn(OMe) + OCH3⁻ (X = OMe, methoxo)", "ωB97M-V": 2.02, "PBE0-D3(BJ)": 1.92, "r²SCAN-D4": 1.91, "B2GP-PLYP-D3(BJ)": 2.04, "CCSD(T)": 2.17}], "agreement": {"margin": 0.05, "all methods": {"on_each_member's_sign": {"agree": 5, "disagree": 0}, "on_each_pair's_order": {"agree": 9, "disagree": 0, "too_close_to_tell": 1}}, "PBE0-D3(BJ) against ωB97M-V": {"on_each_member's_sign": {"agree": 5, "disagree": 0}, "on_each_pair's_order": {"agree": 9, "disagree": 0, "too_close_to_tell": 1}, "mean_difference": -0.03, "mean_absolute_difference_as_percent_of_the_mean_size": 1.2, "mean_absolute_difference_in_changes_between_members_as_percent_of_their_mean_size": 3.8}, "r²SCAN-D4 against ωB97M-V": {"on_each_member's_sign": {"agree": 5, "disagree": 0}, "on_each_pair's_order": {"agree": 9, "disagree": 0, "too_close_to_tell": 1}, "mean_difference": -0.072, "mean_absolute_difference_as_percent_of_the_mean_size": 3.0, "mean_absolute_difference_in_changes_between_members_as_percent_of_their_mean_size": 2.8}, "B2GP-PLYP-D3(BJ) against ωB97M-V": {"on_each_member's_sign": {"agree": 5, "disagree": 0}, "on_each_pair's_order": {"agree": 9, "disagree": 0, "too_close_to_tell": 1}, "mean_difference": 0.032, "mean_absolute_difference_as_percent_of_the_mean_size": 1.5, "mean_absolute_difference_in_changes_between_members_as_percent_of_their_mean_size": 5.2}, "CCSD(T) against ωB97M-V": {"on_each_member's_sign": {"agree": 5, "disagree": 0}, "on_each_pair's_order": {"agree": 9, "disagree": 0, "too_close_to_tell": 1}, "mean_difference": 0.09, "mean_absolute_difference_as_percent_of_the_mean_size": 3.7, "mean_absolute_difference_in_changes_between_members_as_percent_of_their_mean_size": 5.0}}}, {"quantity": "the threshold at 0 K of dissociative ionisation, in eV", "methods_and_checks": ["A threshold is the least energy that an electron has to bring for the parts at rest, with no barrier or resonance calculated, and a negative one means that the step gives out energy. Single points in PySCF, in a triple-zeta basis with diffuse functions (quadruple zeta for CCSD(T)), on ωB97X-D3(BJ) structures, with a shared spin–orbit shift and, unless the value is vertical, zero-point energy. A member may never have been made. Each ion has the lowest form that any start reached. Other isomers weren't searched for, and may lie lower. The check that follows covers only the members that are marked as within it. On 16 measured thresholds of dissociative ionisation (of halomethanes, three hydrides and three carbonyls), ωB97M-V is off by a mean of 0.25 eV (2.1%), which passes the limit of 3% that was set beforehand, as do its trends."], "members": [{"member": "e⁻ + ZnH(OMe) → Zn(OMe)⁺ + H + 2 e⁻ (X = H)", "note": "In ωB97M-V the form found of Zn(OMe)⁺ lies 0.17 eV above Zn and OCH3⁺ (rearranged), so it's at best metastable, and a loose complex of those would be lower.", "ωB97M-V": 11.89, "PBE0-D3(BJ)": 11.72, "r²SCAN-D4": 11.86, "B2GP-PLYP-D3(BJ)": 11.71, "CCSD(T)": 11.8}, {"member": "e⁻ + ZnMe(OMe) → Zn(OMe)⁺ + CH3 + 2 e⁻ (X = Me)", "note": "In ωB97M-V the form found of Zn(OMe)⁺ lies 0.17 eV above Zn and OCH3⁺ (rearranged), so it's at best metastable, and a loose complex of those would be lower.", "ωB97M-V": 11.66, "PBE0-D3(BJ)": 11.54, "r²SCAN-D4": 11.5, "B2GP-PLYP-D3(BJ)": 11.51, "CCSD(T)": 11.64}, {"member": "e⁻ + ZnEt(OMe) → Zn(OMe)⁺ + C2H5 + 2 e⁻ (X = Et)", "note": "In ωB97M-V the form found of Zn(OMe)⁺ lies 0.17 eV above Zn and OCH3⁺ (rearranged), so it's at best metastable, and a loose complex of those would be lower.", "ωB97M-V": 11.37, "PBE0-D3(BJ)": 11.24, "r²SCAN-D4": 11.21, "B2GP-PLYP-D3(BJ)": 11.25, "CCSD(T)": 11.42}, {"member": "e⁻ + ZnCl(OMe) → Zn(OMe)⁺ + Cl + 2 e⁻ (X = Cl)", "note": "In ωB97M-V the form found of Zn(OMe)⁺ lies 0.17 eV above Zn and OCH3⁺ (rearranged), so it's at best metastable, and a loose complex of those would be lower.", "ωB97M-V": 12.89, "PBE0-D3(BJ)": 12.81, "r²SCAN-D4": 12.91, "B2GP-PLYP-D3(BJ)": 12.75, "CCSD(T)": 12.87}, {"member": "e⁻ + Zn(OMe)2 → Zn(OMe)⁺ + OCH3 + 2 e⁻ (X = OMe, methoxo)", "note": "In ωB97M-V the form found of Zn(OMe)⁺ lies 0.17 eV above Zn and OCH3⁺ (rearranged), so it's at best metastable, and a loose complex of those would be lower.", "ωB97M-V": 11.89, "PBE0-D3(BJ)": 11.72, "r²SCAN-D4": 11.8, "B2GP-PLYP-D3(BJ)": 11.9, "CCSD(T)": 12.05}], "agreement": {"margin": 0.05, "all methods": {"on_each_member's_sign": {"agree": 5, "disagree": 0}, "on_each_pair's_order": {"agree": 9, "disagree": 1}}, "PBE0-D3(BJ) against ωB97M-V": {"on_each_member's_sign": {"agree": 5, "disagree": 0}, "on_each_pair's_order": {"agree": 9, "disagree": 0, "too_close_to_tell": 1}, "mean_difference": -0.134, "mean_absolute_difference_as_percent_of_the_mean_size": 1.1, "mean_absolute_difference_in_changes_between_members_as_percent_of_their_mean_size": 7.0}, "r²SCAN-D4 against ωB97M-V": {"on_each_member's_sign": {"agree": 5, "disagree": 0}, "on_each_pair's_order": {"agree": 9, "disagree": 0, "too_close_to_tell": 1}, "mean_difference": -0.084, "mean_absolute_difference_as_percent_of_the_mean_size": 0.8, "mean_absolute_difference_in_changes_between_members_as_percent_of_their_mean_size": 15.0}, "B2GP-PLYP-D3(BJ) against ωB97M-V": {"on_each_member's_sign": {"agree": 5, "disagree": 0}, "on_each_pair's_order": {"agree": 9, "disagree": 0, "too_close_to_tell": 1}, "mean_difference": -0.116, "mean_absolute_difference_as_percent_of_the_mean_size": 1.0, "mean_absolute_difference_in_changes_between_members_as_percent_of_their_mean_size": 12.5}, "CCSD(T) against ωB97M-V": {"on_each_member's_sign": {"agree": 5, "disagree": 0}, "on_each_pair's_order": {"agree": 9, "disagree": 0, "too_close_to_tell": 1}, "mean_difference": 0.016, "mean_absolute_difference_as_percent_of_the_mean_size": 0.6, "mean_absolute_difference_in_changes_between_members_as_percent_of_their_mean_size": 17.4}}}, {"quantity": "the threshold at 0 K of dissociative attachment, with the electron on what remains, in eV", "methods_and_checks": ["A threshold is the least energy that an electron has to bring for the parts at rest, with no barrier or resonance calculated, and a negative one means that the step gives out energy. Single points in PySCF, in a triple-zeta basis with diffuse functions (quadruple zeta for CCSD(T)), on ωB97X-D3(BJ) structures, with a shared spin–orbit shift and, unless the value is vertical, zero-point energy. A member may never have been made. Each ion has the lowest form that any start reached. Other isomers weren't searched for, and may lie lower. Thresholds of attachment aren't checked against measurements."], "members": [{"member": "e⁻ + ZnH(OMe) → Zn(OMe)⁻ + H (X = H)", "ωB97M-V": 1.79, "PBE0-D3(BJ)": 1.69, "r²SCAN-D4": 1.77, "B2GP-PLYP-D3(BJ)": 1.73, "CCSD(T)": 1.77}, {"member": "e⁻ + ZnMe(OMe) → Zn(OMe)⁻ + CH3 (X = Me)", "ωB97M-V": 1.56, "PBE0-D3(BJ)": 1.51, "r²SCAN-D4": 1.4, "B2GP-PLYP-D3(BJ)": 1.53, "CCSD(T)": 1.61}, {"member": "e⁻ + ZnEt(OMe) → Zn(OMe)⁻ + C2H5 (X = Et)", "ωB97M-V": 1.27, "PBE0-D3(BJ)": 1.21, "r²SCAN-D4": 1.12, "B2GP-PLYP-D3(BJ)": 1.27, "CCSD(T)": 1.39}, {"member": "e⁻ + ZnCl(OMe) → Zn(OMe)⁻ + Cl (X = Cl)", "ωB97M-V": 2.79, "PBE0-D3(BJ)": 2.79, "r²SCAN-D4": 2.82, "B2GP-PLYP-D3(BJ)": 2.78, "CCSD(T)": 2.84}, {"member": "e⁻ + Zn(OMe)2 → Zn(OMe)⁻ + OCH3 (X = OMe, methoxo)", "ωB97M-V": 1.78, "PBE0-D3(BJ)": 1.7, "r²SCAN-D4": 1.7, "B2GP-PLYP-D3(BJ)": 1.92, "CCSD(T)": 2.02}], "agreement": {"margin": 0.05, "all methods": {"on_each_member's_sign": {"agree": 5, "disagree": 0}, "on_each_pair's_order": {"agree": 9, "disagree": 1}}, "PBE0-D3(BJ) against ωB97M-V": {"on_each_member's_sign": {"agree": 5, "disagree": 0}, "on_each_pair's_order": {"agree": 9, "disagree": 0, "too_close_to_tell": 1}, "mean_difference": -0.058, "mean_absolute_difference_as_percent_of_the_mean_size": 3.2, "mean_absolute_difference_in_changes_between_members_as_percent_of_their_mean_size": 7.0}, "r²SCAN-D4 against ωB97M-V": {"on_each_member's_sign": {"agree": 5, "disagree": 0}, "on_each_pair's_order": {"agree": 9, "disagree": 0, "too_close_to_tell": 1}, "mean_difference": -0.076, "mean_absolute_difference_as_percent_of_the_mean_size": 4.8, "mean_absolute_difference_in_changes_between_members_as_percent_of_their_mean_size": 15.6}, "B2GP-PLYP-D3(BJ) against ωB97M-V": {"on_each_member's_sign": {"agree": 5, "disagree": 0}, "on_each_pair's_order": {"agree": 9, "disagree": 0, "too_close_to_tell": 1}, "mean_difference": 0.008, "mean_absolute_difference_as_percent_of_the_mean_size": 2.6, "mean_absolute_difference_in_changes_between_members_as_percent_of_their_mean_size": 13.1}, "CCSD(T) against ωB97M-V": {"on_each_member's_sign": {"agree": 5, "disagree": 0}, "on_each_pair's_order": {"agree": 9, "disagree": 0, "too_close_to_tell": 1}, "mean_difference": 0.088, "mean_absolute_difference_as_percent_of_the_mean_size": 5.2, "mean_absolute_difference_in_changes_between_members_as_percent_of_their_mean_size": 18.0}}}]}